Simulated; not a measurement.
{"material": "amorphous SiO₂/largely crystalline HfO₂ with an oxide layer of 75% Ti and 25% Mo", "family": "dipole layers between amorphous silica and largely crystalline hafnia", "design": {"dopant": "Ti", "codopant": "Mo", "share": 25}, "added_cations_1e14_per_cm2": {"Mo": 1.81, "Ti": 5.44}, "method": "Learned potentials made this structure. NEP89 quenched the two films, and PET-MAD relaxed them, and then, with every mass set to 25 u, melted the middle of the stack at 5000 K, held it at 3200 K for 4.5 ps, cooled it to 1400 K in 9 ps and then to 100 K, and relaxed it. r²SCAN at 500 eV (PAW, Γ point, dipole correction) then relaxed it for up to 12 steps, towards 0.12 eV/Å. Atoms tagged 0 stayed where the potentials put them, and those tagged 2 moved as one body. The undoped stacks' and crystalline oxides' values were calculated beforehand in the DFT code, with the same PAW files. A threshold shift is the vacuum step of a blank, which is the same stack with a layer of HfO₂, less this stack's.", "check_against_measurements": "This method missed its check: for six elements, differences between mean shifts were 0.32 V off, where 0.25 was allowed and predicting no change gives 0.44. That supports a large change's direction, and not its size. The other quantities are unchecked. No measured shift was compared for Mo. Measured with Ti alone, in other stacks: about +0.25 V for 1 nm of its oxide (Maeng et al., Applied Physics Letters 96, 082905, 2010).", "limits": "There is no silicon channel, gate metal or fixed charge, and the layer was put at the interface by hand. The potentials have no explicit long-range electrostatics. PET-MAD's energies favour large dipoles more than r²SCAN's do, so it probably exaggerates differences between layers. The slab's free faces can set its gap. The melt's height is fixed by an assumed volume for each oxide, which the added thickness mostly repeats.", "note": "This is one small glass. Its step scatters from glass to glass by 0.6 to 1.2 V, depending on the layer, so only the mean of many is a prediction. A state's shares are as the DFT code divides it among the atoms, and another division would give other shares.", "zero_of_the_shifts": "The blank only adds HfO₂ to HfO₂, which should shift nothing, yet its vacuum step lies 0.26 ± 0.05 V from that of the stack with no layer, for an unknown cause. So the zero of these shifts is unsure by about that much, and those from the blank were mostly more negative than the measured ones. This layer's mean shift is negative from the blank and positive from the stack with no layer, so the calculation doesn't show which way it moves a threshold.", "threshold_shift_of_all_cells_V": {"mean": -0.128, "standard_error": 0.061, "cells": 125, "mean_from_the_stack_with_no_layer": 0.131}, "r2SCAN": {"vacuum_step_hafnia_less_silica_eV": -1.476, "slab_gap_eV": 1.266, "highest_filled_state_shares": {"O": 0.94, "Si": 0.06, "Hf": 0.0, "Ti": 0.0, "Mo": 0.0}, "lowest_empty_state_shares": {"O": 0.36, "Si": 0.01, "Hf": 0.02, "Ti": 0.12, "Mo": 0.49}, "threshold_shift_V": -0.117, "largest_force_left_eV_per_angstrom": 0.103, "dopants": {"Mo": {"effective_coordination_number": 4.06, "oxygen_bond_angstrom": 1.783, "share_of_its_oxygens_on_Si": 0.11, "share_of_its_oxygens_on_Hf": 0.22}, "Ti": {"effective_coordination_number": 4.31, "oxygen_bond_angstrom": 1.862, "share_of_its_oxygens_on_Si": 0.32, "share_of_its_oxygens_on_Hf": 0.41}}, "Si_O_Si_bridges": 43, "oxygens_on_one_Si": 9, "O_O_bonds": 0}, "structure_from_the_learned_potentials": {"cell_angstrom": [10.5, 10.5, 29.0], "elements": "O O O Si O O Si O O Si Si Si O O Si Si O Si O Si O Si Si Si O O Si O Si O O O Si Si O O Si O O Si O O Si O O O O O O O O O O Si O Si Si O O Si O O O O O O O O Si O O O O O O O Hf Hf Hf Hf Hf Hf O Hf O Hf O O O O Hf O Hf O O O Hf O O Hf O O O O O O Hf Hf O O O O Hf Hf O O O O O O O O O O Hf O O O O O Hf Hf Hf Hf O Hf O Hf O O O O O Hf O O O O Ti O O O O Ti O Ti Ti O O Ti Mo O Mo O O O O O Ti O", "tags": "10010000100000111011110111110010001010000100001011110011000110000111010121122221211111121222112222112211111121212121211121222121221122221212122111111111111111111111111111", "positions_angstrom": [[2.005, 9.755, 12.783], [1.394, 6.51, 7.258], [8.62, 4.161, 5.0], [9.669, 7.636, 10.812], [8.257, 10.079, 8.54], [5.277, 7.773, 5.472], [3.845, 8.242, 6.04], [9.301, 0.424, 6.439], [6.676, 9.727, 10.566], [4.896, 7.31, 8.751], [1.675, 0.043, 8.626], [8.517, 4.153, 8.129], [9.757, 8.275, 7.172], [2.667, 0.768, 7.589], [8.145, 10.219, 10.161], [7.048, 2.373, 10.966], [5.796, 2.022, 11.933], [6.628, 7.547, 6.326], [4.418, 5.732, 9.107], [2.824, 0.088, 11.67], [4.099, 2.925, 9.714], [6.06, 7.364, 14.008], [4.367, 3.67, 6.043], [5.498, 8.96, 11.308], [9.24, 9.2, 10.798], [9.991, 4.807, 11.914], [8.594, 5.014, 11.103], [0.201, 7.365, 12.037], [2.022, 5.938, 5.875], [6.277, 7.185, 7.893], [5.993, 8.27, 12.666], [3.202, 4.806, 5.909], [3.911, 0.792, 6.578], [8.727, 9.536, 7.09], [6.526, 2.432, 9.394], [3.847, 7.892, 7.644], [0.361, 5.911, 12.763], [3.892, 2.138, 5.62], [4.679, 3.568, 7.633], [0.535, 7.675, 7.978], [0.061, 2.708, 6.169], [7.601, 3.798, 11.56], [7.195, 4.681, 5.671], [7.486, 8.92, 6.258], [1.434, 8.998, 8.222], [0.747, 5.16, 5.158], [5.739, 8.295, 15.36], [3.81, 9.864, 5.798], [10.417, 7.22, 9.425], [8.207, 1.214, 10.837], [7.511, 6.657, 14.125], [3.13, 1.591, 12.22], [7.202, 4.192, 7.209], [10.064, 4.243, 5.82], [8.378, 6.654, 11.161], [3.537, 4.354, 9.024], [5.148, 2.332, 8.561], [7.341, 6.294, 5.61], [0.371, 0.977, 8.425], [4.48, 2.213, 12.865], [2.158, 0.101, 10.181], [2.702, 7.331, 5.286], [9.688, 4.899, 7.271], [8.979, 2.593, 8.245], [5.714, 4.137, 5.193], [2.053, 4.349, 8.686], [4.093, 3.736, 13.267], [8.482, 4.861, 9.515], [9.943, 1.676, 7.293], [4.924, 7.95, 10.187], [5.21, 1.019, 7.574], [4.306, 9.965, 11.598], [9.975, 0.862, 23.999], [2.265, 7.038, 17.313], [9.932, 9.728, 20.335], [1.225, 3.255, 21.984], [2.978, 4.673, 22.465], [1.225, 2.01, 23.571], [8.231, 7.255, 23.575], [9.462, 5.604, 18.592], [6.477, 4.674, 22.464], [8.041, 2.946, 19.952], [1.323, 1.78, 18.018], [8.182, 8.474, 19.796], [5.099, 6.507, 19.642], [2.915, 0.419, 18.534], [8.41, 8.505, 15.825], [8.237, 8.504, 21.992], [6.522, 1.765, 19.797], [1.227, 5.783, 22.184], [9.978, 9.919, 22.477], [1.229, 8.504, 21.991], [1.326, 3.137, 19.787], [0.366, 3.086, 15.408], [9.981, 8.551, 23.954], [2.977, 8.553, 23.947], [8.226, 2.008, 23.569], [2.975, 3.305, 23.94], [8.446, 9.751, 18.217], [6.363, 5.61, 18.309], [9.976, 3.304, 23.945], [4.726, 0.534, 22.181], [10.172, 7.336, 19.405], [9.208, 1.269, 16.844], [6.465, 9.408, 20.408], [7.871, 6.493, 19.479], [4.762, 8.426, 19.826], [3.313, 5.713, 18.646], [4.728, 5.787, 22.176], [8.076, 4.093, 18.344], [6.474, 3.304, 23.935], [2.923, 4.436, 20.336], [2.975, 9.921, 22.474], [3.926, 8.051, 16.35], [2.982, 6.11, 23.993], [6.458, 4.302, 20.364], [8.229, 0.531, 22.185], [10.151, 4.497, 20.183], [6.298, 0.313, 16.362], [1.712, 4.346, 18.11], [2.976, 0.864, 23.996], [6.5, 8.15, 18.191], [1.224, 0.532, 22.186], [4.724, 3.261, 21.981], [6.476, 9.922, 22.473], [4.529, 1.502, 17.936], [6.478, 6.111, 23.992], [2.387, 4.937, 15.464], [8.232, 3.255, 21.983], [8.229, 5.784, 22.181], [10.09, 0.442, 18.522], [4.856, 2.864, 19.864], [4.725, 2.01, 23.565], [4.73, 7.257, 23.571], [9.977, 6.109, 23.997], [9.978, 4.67, 22.469], [0.394, 0.297, 14.687], [1.228, 7.256, 23.576], [4.876, 1.445, 14.275], [6.479, 8.553, 23.945], [3.03, 9.76, 20.308], [4.728, 8.509, 21.989], [6.474, 0.864, 23.994], [1.234, 8.409, 19.907], [2.787, 7.216, 19.9], [10.344, 6.015, 14.304], [4.886, 6.254, 13.906], [6.077, 3.077, 16.175], [1.761, 9.315, 14.567], [1.948, 5.539, 12.759], [9.898, 1.955, 19.792], [0.457, 8.292, 15.445], [10.266, 6.01, 16.8], [8.753, 6.738, 15.481], [2.709, 7.53, 14.74], [3.359, 5.272, 13.86], [7.129, 9.185, 16.848], [3.236, 2.409, 16.0], [7.74, 6.06, 16.795], [1.198, 6.697, 15.811], [9.831, 1.599, 15.191], [1.198, 9.727, 18.359], [5.134, 1.701, 16.11], [2.941, 9.888, 15.782], [4.711, 6.347, 17.153], [8.563, 1.828, 14.102], [4.774, 4.188, 18.393], [4.078, 9.216, 18.052], [1.882, 3.39, 16.447], [2.987, 1.87, 19.992]]}, "structure_after_r2SCAN": {"cell_angstrom": [10.5, 10.5, 29.0], "elements": "O O O Si O O Si O O Si Si Si O O Si Si O Si O Si O Si Si Si O O Si O Si O O O Si Si O O Si O O Si O O Si O O O O O O O O O O Si O Si Si O O Si O O O O O O O O Si O O O O O O O Hf Hf Hf Hf Hf Hf O Hf O Hf O O O O Hf O Hf O O O Hf O O Hf O O O O O O Hf Hf O O O O Hf Hf O O O O O O O O O O Hf O O O O O Hf Hf Hf Hf O Hf O Hf O O O O O Hf O O O O Ti O O O O Ti O Ti Ti O O Ti Mo O Mo O O O O O Ti O", "tags": "10010000100000111011110111110010001010000100001011110011000110000111010121122221211111121222112222112211111121212121211121222121221122221212122111111111111111111111111111", "positions_angstrom": [[2.005, 9.697, 12.694], [1.394, 6.51, 7.258], [8.62, 4.161, 5.0], [9.672, 7.644, 10.791], [8.257, 10.079, 8.54], [5.277, 7.773, 5.472], [3.845, 8.242, 6.04], [9.301, 0.424, 6.439], [6.679, 9.754, 10.527], [4.896, 7.31, 8.751], [1.675, 0.043, 8.626], [8.517, 4.153, 8.129], [9.757, 8.275, 7.172], [2.667, 0.768, 7.589], [8.159, 10.23, 10.152], [7.06, 2.379, 10.929], [5.795, 1.991, 11.853], [6.628, 7.547, 6.326], [4.434, 5.73, 9.12], [2.846, 0.064, 11.636], [4.1, 2.915, 9.712], [6.072, 7.266, 13.868], [4.367, 3.67, 6.043], [5.522, 8.973, 11.276], [9.25, 9.21, 10.798], [10.001, 4.79, 11.794], [8.567, 5.031, 11.069], [0.243, 7.35, 11.974], [2.022, 5.938, 5.875], [6.277, 7.185, 7.893], [6.082, 8.226, 12.574], [3.202, 4.806, 5.909], [3.911, 0.792, 6.578], [8.727, 9.536, 7.09], [6.541, 2.452, 9.361], [3.847, 7.892, 7.644], [0.405, 5.866, 12.627], [3.892, 2.138, 5.62], [4.679, 3.568, 7.633], [0.535, 7.675, 7.978], [0.061, 2.708, 6.169], [7.587, 3.808, 11.534], [7.195, 4.681, 5.671], [7.486, 8.92, 6.258], [1.434, 8.998, 8.222], [0.747, 5.16, 5.158], [5.748, 8.185, 15.217], [3.81, 9.864, 5.798], [10.4, 7.21, 9.407], [8.225, 1.227, 10.814], [7.472, 6.458, 13.967], [3.099, 1.577, 12.171], [7.202, 4.192, 7.209], [10.064, 4.243, 5.82], [8.38, 6.672, 11.155], [3.546, 4.352, 9.018], [5.148, 2.332, 8.561], [7.341, 6.294, 5.61], [0.371, 0.977, 8.425], [4.484, 2.149, 12.784], [2.205, 0.084, 10.151], [2.702, 7.331, 5.286], [9.688, 4.899, 7.271], [8.979, 2.593, 8.245], [5.714, 4.137, 5.193], [2.065, 4.36, 8.681], [4.151, 3.671, 13.22], [8.412, 4.901, 9.487], [9.943, 1.676, 7.293], [4.909, 7.981, 10.169], [5.21, 1.019, 7.574], [4.342, 9.969, 11.635], [9.941, 0.742, 23.783], [2.257, 6.965, 17.15], [9.906, 9.623, 20.116], [1.192, 3.136, 21.767], [2.944, 4.553, 22.248], [1.192, 1.89, 23.355], [8.198, 7.135, 23.358], [9.423, 5.492, 18.399], [6.444, 4.554, 22.248], [8.005, 2.826, 19.743], [1.288, 1.687, 17.794], [8.162, 8.362, 19.586], [5.062, 6.4, 19.449], [2.88, 0.303, 18.306], [8.4, 8.352, 15.605], [8.203, 8.384, 21.776], [6.486, 1.657, 19.597], [1.194, 5.663, 21.968], [9.945, 9.799, 22.261], [1.195, 8.385, 21.775], [1.289, 3.024, 19.57], [0.361, 3.031, 15.209], [9.948, 8.431, 23.738], [2.943, 8.433, 23.731], [8.193, 1.888, 23.353], [2.941, 3.185, 23.723], [8.456, 9.612, 17.984], [6.328, 5.485, 18.14], [9.942, 3.184, 23.728], [4.692, 0.415, 21.964], [10.15, 7.231, 19.176], [9.173, 1.196, 16.631], [6.447, 9.3, 20.2], [7.844, 6.384, 19.3], [4.738, 8.32, 19.628], [3.288, 5.614, 18.461], [4.695, 5.667, 21.96], [8.043, 3.981, 18.146], [6.441, 3.184, 23.719], [2.902, 4.316, 20.127], [2.941, 9.801, 22.257], [3.917, 7.949, 16.176], [2.948, 5.99, 23.776], [6.42, 4.194, 20.145], [8.195, 0.411, 21.969], [10.109, 4.382, 19.984], [6.313, 0.192, 16.204], [1.662, 4.256, 17.921], [2.943, 0.745, 23.779], [6.487, 8.044, 18.006], [1.191, 0.413, 21.97], [4.69, 3.141, 21.765], [6.443, 9.802, 22.257], [4.524, 1.382, 17.767], [6.445, 5.991, 23.776], [2.388, 4.887, 15.324], [8.199, 3.135, 21.767], [8.196, 5.664, 21.964], [10.063, 0.338, 18.289], [4.811, 2.751, 19.656], [4.692, 1.89, 23.349], [4.696, 7.137, 23.355], [9.944, 5.989, 23.781], [9.945, 4.55, 22.253], [0.348, 0.241, 14.49], [1.195, 7.136, 23.359], [4.869, 1.314, 14.148], [6.446, 8.433, 23.728], [2.991, 9.658, 20.091], [4.694, 8.389, 21.772], [6.441, 0.744, 23.777], [1.205, 8.306, 19.689], [2.756, 7.11, 19.718], [10.385, 5.969, 14.166], [4.832, 6.24, 13.753], [6.096, 2.959, 16.023], [1.742, 9.281, 14.47], [1.973, 5.446, 12.592], [9.855, 1.841, 19.562], [0.459, 8.289, 15.404], [10.236, 5.916, 16.614], [8.72, 6.586, 15.311], [2.659, 7.493, 14.582], [3.352, 5.19, 13.736], [7.132, 9.054, 16.656], [3.247, 2.34, 15.853], [7.718, 5.955, 16.647], [1.165, 6.666, 15.662], [9.802, 1.56, 14.988], [1.164, 9.626, 18.143], [5.153, 1.583, 15.967], [2.933, 9.843, 15.682], [4.688, 6.249, 16.971], [8.537, 1.827, 13.904], [4.735, 4.074, 18.187], [4.068, 9.109, 17.863], [1.874, 3.307, 16.262], [2.939, 1.761, 19.768]]}, "run_times": ["melt and quench of 2 cells with the learned potential PET-MAD, 64 runs (170 atoms): 2,052 to 5,872 s each on 4 vCPUs (AMD EPYC, Intel Xeon).", "r²SCAN relaxation, 127 runs (170 atoms): 117 to 719 s each on 16 vCPUs (AMD EPYC, Intel Xeon).", "HSE06 single point, 4 runs (170 atoms): 478 to 1,026 s each on 16 vCPUs (AMD EPYC, Intel Xeon)."]}